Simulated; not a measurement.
{"formula": "Ba2CrHfO6", "space_group": "I4/mmm", "property": "orbital make-up of the electronic states", "method": {"name": "r²SCAN+U (U = 1 eV on Cr), with Löwdin's projections of the states", "program": "our DFT code", "known_error": "In our tests on eleven compounds of Cr to Ni, VASP's U, which acts on other orbitals than our DFT code's, gave the d states 1 to 9 points more of the valence edge, in one made the lowest empty state another band's, and moved the d states' centre up by up to 0.4 eV and the anion's p down by up to 0.6 in the five where those were compared, while another choice of orbitals often changes a share by 10 to 60% of itself."}, "notes": ["Our DFT code projects the states on free atoms' orbitals, made orthogonal by Löwdin's method, and our own script averages over energy, so counts and shares are approximate.", "A shell's centre is the mean energy of the middle 80% of its filled states, over all its element's atoms, and its marks are the means around their 10% and 90% points. Its count includes its share of the bonds, so a formally empty shell has one too.", "What a shell has below the lowest energy that is counted, as in the 2s bands of N, O and F, is left out, so its count can be short.", "Energies are from the valence-band top, and states are counted down to −12 eV, or −17 for Ba 5p. A shell may have gaps between its marks, so its centre is a mean and needn't be a level. Weight in a distant band can pull a mark far out, and the centre too.", "The U lowers the filled states of the shell that it acts on and raises the empty ones, so these figures depend on its size.", "The shares of the highest filled and the lowest empty state are means over any states that are degenerate with them. Those within 0.3 eV can differ, since a flatter band nearby can outweigh that state.", "The rest of the states lies in shells that aren't named, such as most elements' outer s, or in no orbital, as between the atoms. Most metals' empty p shells aren't projected on, so their neighbours' counts and shares take in part of that weight.", "The empty d shell of Ba is projected on for the shares, and not for the counts.", "The d shell of Ba is wide enough to take in part of the neighbours' states, so its weight in the filled states can be too high.", "These states are calculated without spin–orbit coupling, which would split Ba 5p and Hf 5d.", "The remaining notes are on the crystal's structure and ground state.", "r²SCAN+U can choose the wrong magnetic order, or give one to a crystal that really has none.", "With a U, an order of the d orbitals can distort a crystal far more than it really does."], "caution": "The crystal's structure or ground state is in some doubt; see the notes after the results.", "values": {"filled_shells": {"Ba 5p": {"electrons_per_atom": 5.9, "centre_eV": -10.48, "lower_mark_eV": -10.8, "upper_mark_eV": -8.7}, "Cr 3d": {"electrons_per_atom": 3.9, "centre_eV": -2.96, "lower_mark_eV": -4.5, "upper_mark_eV": -0.2}, "Hf 5d": {"electrons_per_atom": 1.9, "centre_eV": -3.23, "lower_mark_eV": -6.4, "upper_mark_eV": -1.6}, "O 2p": {"electrons_per_atom": 5.1, "centre_eV": -2.29, "lower_mark_eV": -4.4, "upper_mark_eV": -0.7}}, "shares_within_0.3_eV_of_the_valence_band_top_percent": {"O 2p": 55, "Cr 3d": 37, "Ba 5d": 3, "Hf 5d": 1, "the rest": 3}, "shares_within_0.3_eV_of_the_conduction_band_bottom_percent": {"Cr 3d": 68, "O 2p": 18, "Hf 5d": 9, "Ba 5d": 3, "the rest": 2}, "shares_of_the_highest_filled_state_percent": {"O 2p": 61, "Cr 3d": 34, "Ba 5d": 1, "Hf 5d": 1, "the rest": 4}, "shares_of_the_lowest_empty_state_percent": {"Cr 3d": 73, "Hf 5d": 12, "O 2p": 10, "Ba 5d": 3, "the rest": 2}}, "structure": {"cell": {"a": 5.681, "c": 8.184}, "sites": [["Ba", "4d", 0, 0.5, 0.25], ["Cr", "2a", 0, 0, 0], ["Hf", "2b", 0, 0, 0.5], ["O", "4e", 0, 0, 0.2463], ["O", "8h", 0.239, 0.239, 0]], "relaxed_in": "r²SCAN+U (U = 1 eV on Cr)", "starting_structure": "a calculated one from the Alexandria database"}, "ground_state": {"method": "r²SCAN+U", "program": "our DFT code", "energy_above_hull_meV_per_atom": 56, "magnetic_order": "antiferromagnetic"}, "notes_on_the_results": {"notes": ["The highest energy at which Ba 5p holds most of the states is −10.13 eV, and the next band begins 4.75 eV above that.", "The remaining notes are on the crystal's structure and ground state.", "The crystal's relaxation began in space group Fm-3m with 10 atoms in the primitive cell, and didn't keep that symmetry.", "Against the structure on which the magnetic orders were first compared, the lowest one's relaxation strains the crystal by up to 1.3%.", "The electrons with a U may settle in several states, and this is the lowest that a search found in this cell.", "In our tests on oxides of tetravalent or pentavalent Cr, so narrow a gap in r²SCAN with a U was typically a quarter of HSE06's. So it may be several times too narrow, though the only one that we could set against measurement was too wide."]}, "run_times": {"this_property": ["Our DFT code, r²SCAN+U single point with density of states, 2 runs (20 atoms, 100 k-points, 700-point k-mesh for the density of states, spin-polarised): 49 to 63 s each on 16 vCPUs (AMD EPYC).", "Of these, the runs added for the analysis of the shells (methods run: r²SCAN+U) used 17 vCPU-minutes.", "Of these, the runs added for the analysis of the band edges (methods run: r²SCAN+U) used 13 vCPU-minutes.", "A calculation may also rest on runs that weren't added for it."]}}